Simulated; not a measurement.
{"formula": "KScSe2", "space_group": "R-3m", "property": "Bader charges", "method": {"name": "r²SCAN+rVV10, with Bader's analysis of the density", "program": "our DFT code", "known_error": "In our tests on over 100 crystals, our DFT code's and VASP's mean charges of an element differed by 0.01 e in the median, and by about 0.3 e at most, in perchlorates, where our DFT code's match a calculation with all the electrons."}, "notes": ["A Bader charge is not an oxidation state: in a salt it's usually smaller, and in an alloy it also counts how the atoms share the space.", "Our own script averages the atoms' charges, and gives any maximum of the density on a bond between two like atoms of a non-metal or metalloid to those atoms.", "The remaining notes are on the crystal's structure and ground state.", "The gap in r²SCAN+rVV10 is typically 20 to 30% too narrow, by our tests."], "values": {"mean_charges_e": {"K": 0.79, "Sc": 1.83, "Se": -1.31}, "mean_basin_volumes_Å3": {"K": 20.7, "Sc": 10.9, "Se": 35.6}}, "structure": {"cell": {"a": 3.975, "c": 22.521}, "sites": [["K", "3a", 0, 0, 0], ["Sc", "3b", 0, 0, 0.5], ["Se", "6c", 0, 0, 0.2325]], "relaxed_in": "r²SCAN+rVV10", "starting_structure": "a calculated one, made by putting other elements into a structure from the Materials Project or the Crystallography Open Database and relaxing it with the learned potential PET-OMat"}, "ground_state": {"method": "r²SCAN+rVV10", "program": "our DFT code", "energy_above_hull_meV_per_atom": 0, "magnetic_order": "none"}, "run_times": {"this_property": ["Our DFT code, r²SCAN+rVV10 single point with Bader charges (4 atoms, 400 k-points): 11 s on 4 vCPUs (Intel Xeon)."]}}